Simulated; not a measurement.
{"formula": "NpV2PoO8", "space_group": "Cm", "property": "magnetic ground state among collinear orders", "method": {"name": "r²SCAN+U (U = 1 eV on Np and 1 eV on V)", "program": "dft", "known_error": "On oxides and halides with a U in our tests, it told rightly whether a magnet has a net moment or is an antiferromagnet in 158 of 184, missed measured ordered moments by 0.3 μB on average, and gave an order to 10 of 11 that really have none."}, "notes": ["The moments are spins alone, and a site's is that within a sphere whose radius is about 0.4 of its atom's shortest bond.", "A label such as V1 counts that element's sites, in the structure's order.", "The values with spin–orbit coupling rest on a further run, with no atom moved and the spins started along c. All the others leave it out. A small change in an actinide's spin doesn't show that the coupling matters little.", "The crystal's structure is within 0.1 Å of space group Imm2.", "One compound that might be among its lowest competing phases, V₂Po₄O₉ (structure by analogy, space group Pnma, with 120 atoms in its primitive cell), went uncalculated, so the energy above the hull may be too low.", "Nearly all the compounds of Po from which the hull is built are copies of like elements' compounds, so a missing competing phase is likelier than usual.", "The moments on neptunium are the spins alone, without the orbital moment, which opposes the spin and is usually as large or larger. The real moments on neptunium, and their order, may be quite different, or they may vanish.", "The ground state's two gaps alone don't show whether spin–orbit coupling has inverted the bands.", "Without spin–orbit coupling, the gap in r²SCAN+U of a compound of Pb, Bi or Po can be far wider than the real one, as it is in PbTe and Bi₂Te₃.", "With spin–orbit coupling a gap in r²SCAN+U is usually too narrow, unless the bands are inverted, so it needn't be nearer the real one than the gap without.", "With a U, an order of the d orbitals can distort a crystal far more than it really does."], "caution": "Some of these results are doubtful; see the notes after them.", "values": {"magnetic_order": "ferromagnetic", "kind_of_order_is_decided_in_this_method": true, "net_moment_μB_per_formula_unit": 5.0, "magnetisation_T": 0.34, "site_moments_μB": {"Np": 3.22, "V1": 0.13, "V2": 0.74, "O2": -0.06, "O3": -0.06}, "with_spin_orbit": {"sizes_of_spin_moments_μB": {"Np": 3.05, "V": {"from": 0.13, "to": 0.72}}, "net_spin_moment_μB_per_formula_unit": 4.75}, "without_it_on_the_same_k_points": {"sizes_of_spin_moments_μB": {"Np": 3.22, "V": {"from": 0.13, "to": 0.74}}, "net_spin_moment_μB_per_formula_unit": 5.0}, "list_of_orders": [{"order": "parallel spins", "energy_meV_per_magnetic_atom": 0}, {"order": "spins opposed in none of the Np–V2 pairs at 3.92 Å, none at 3.94 Å and all at 4.03 Å", "energy_meV_per_magnetic_atom": 3.1}, {"order": "spins opposed in none of the Np–V2 pairs at 3.92 Å, none at 3.94 Å and half at 4.03 Å", "energy_meV_per_magnetic_atom": 6.3}, {"order": "spins opposed in half of the Np–V2 pairs at 3.92 Å, none at 3.94 Å and 1/4 at 4.03 Å", "energy_meV_per_magnetic_atom": 11.0}, {"order": "spins opposed in all of the Np–V2 pairs at 3.92 Å, all at 3.94 Å and none at 4.03 Å", "energy_meV_per_magnetic_atom": 26}]}, "structure": {"cell": {"a": 9.749, "b": 7.282, "c": 6.521, "beta": 131.98}, "sites": [["Np", "2a", 0, 0, 0], ["V", "2a", 0.0055, 0, 0.5073], ["V", "2a", 0.5015, 0, 0.268], ["Po", "2a", 0.5016, 0, 0.7909], ["O", "2a", 0.191, 0, 0.5191], ["O", "2a", 0.311, 0, 0.2296], ["O", "2a", 0.692, 0, 0.6133], ["O", "2a", 0.8199, 0, 0.1508], ["O", "4b", 0.0023, 0.3275, 0.0521], ["O", "4b", 0.0046, 0.1807, 0.6718]], "relaxed_in": "r²SCAN+U (U = 1 eV on Np and 1 eV on V)", "starting_structure": "a calculated one, made by putting other elements into a structure from the Materials Project or the Crystallography Open Database, with its cell estimated from like compounds, by learned potentials and a fit to DFT's volumes"}, "ground_state": {"method": "r²SCAN+U", "program": "dft", "energy_above_hull_meV_per_atom": 83}, "notes_on_the_results": {"notes": ["By their coarse meshes of k-points, the list's energies can be several meV off.", "The crystal's relaxation began in space group I-4m2 with 12 atoms in the primitive cell, and didn't keep that symmetry.", "The pairs that O bridges at over 140° are Np–O–V at 3.92 Å (157°) and 3.94 Å (158°).", "This is the lowest state found from 13 collinear starts. The list's distances and energies, per magnetic atom, are from rougher runs with fewer k-points, on the structure relaxed from parallel spins. With the two compared states relaxed and with the full k-points, the best other state lies 3.1 meV per magnetic atom higher. The list leaves out further states, from +13.4 up. The atoms that count as magnetic here are all of the Np and half of the V.", "The electrons with a U may settle in several states, and this is the lowest that a search found in this cell. The orbitals with a U have less symmetry than the starting structure, and the atoms were free to follow. A run that starts from free atoms' orbitals, with high parallel spins, ends instead in a metal. Before DFT's relaxation, which may have begun from a structure that a learned potential had relaxed, that lies 40 meV per atom above the lowest state that a search of the orbitals finds."]}}